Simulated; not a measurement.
{"formula": "Mg14InAl", "space_group": "P4/mmm", "property": "orbital make-up of the electronic states", "method": {"name": "r²SCAN, with Löwdin's projections of the states", "program": "our DFT code", "known_error": "In our tests on 61 crystals, our DFT code and VASP agreed within 0.05 eV on a centre and 1 point on a share nine times in ten, but another choice of orbitals often changes a share by 10 to 60% of itself, and typically moves a centre by 0.1 eV, or by 0.3 for an early metal's d and 0.7 for a metal's p."}, "notes": ["Our DFT code projects the states on free atoms' orbitals, made orthogonal by Löwdin's method, and our own script averages over energy, so counts and shares are approximate.", "A shell's centre is the mean energy of the middle 80% of its filled states, over all its element's atoms, and its marks are the means around their 10% and 90% points. Its count includes its share of the bonds, so a formally empty shell has one too.", "Energies are from the Fermi level, and states are counted down to −17 eV. A shell may have gaps between its marks, so its centre is a mean and needn't be a level. Weight in a distant band can pull a mark far out, and the centre too.", "Densities of states are of both spins, and are converged to about 5%, except beside narrow peaks and in dips. Those at the Fermi level are averaged over about 0.1 eV, so beside a steep edge they take in its tail.", "These states are calculated without spin–orbit coupling, which would split In 5p."], "caution": "Some of these results are doubtful; see the notes after them.", "structure": {"cell": {"a": 6.293, "c": 8.925}, "sites": [["Mg", "1a", 0, 0, 0], ["Mg", "1c", 0.5, 0.5, 0], ["Mg", "2e", 0, 0.5, 0.5], ["Mg", "2f", 0, 0.5, 0], ["Mg", "8r", 0.2528, 0.2528, 0.2569], ["In", "1b", 0, 0, 0.5], ["Al", "1d", 0.5, 0.5, 0.5]], "relaxed_in": "r²SCAN", "starting_structure": "a calculated one from the Alexandria database"}, "values": {"filled_shells": {"In 5s": {"electrons_per_atom": 1.7, "centre_eV": -5.71, "lower_mark_eV": -7.7, "upper_mark_eV": -2.0}, "In 5p": {"electrons_per_atom": 3.7, "centre_eV": -2.59, "lower_mark_eV": -5.2, "upper_mark_eV": -0.6}, "Al 3p": {"electrons_per_atom": 3.6, "centre_eV": -2.42, "lower_mark_eV": -5.0, "upper_mark_eV": -0.5}}, "states_at_the_fermi_level_per_eV_per_atom": 0.4, "mean_states_per_eV_per_atom_in_ranges_from_the_fermi_level": {"−1.5 to 0 eV": 0.38, "−0.3 to 0 eV": 0.38, "0 to 0.3 eV": 0.38, "0 to 1.5 eV": 0.42}, "shares_at_the_fermi_level_percent": {"Al 3p": 9, "In 5p": 9, "In 5s": 1, "the rest": 81}, "states_at_the_fermi_level_per_eV_per_atom_of_its_element": {"In 5s": 0.054, "In 5p": 0.55, "Al 3p": 0.6}}, "ground_state": {"method": "r²SCAN", "program": "our DFT code", "energy_above_hull_meV_per_atom": 18, "magnetic_order": "none"}, "notes_on_the_results": {"notes": ["Within 1.5 eV of the Fermi level the density of states, per eV and atom and averaged over about 0.1 eV, is highest (0.45) at +1.30 eV. Within 1.5 eV of the Fermi level it is lowest (0.31) at the lower end of that range.", "The rest of the states lies in shells that aren't named, such as most elements' outer s, or in no orbital, as between the atoms. At the Fermi level it is so large that the named shells are a poor description. Most metals' empty p shells aren't projected on, so their neighbours' counts and shares take in part of that weight."]}, "run_times": {"this_property": ["Our DFT code, r²SCAN single point with density of states (16 atoms, 144 k-points, 968-point k-mesh for the density of states): 20 s on 16 vCPUs (AMD EPYC)."]}}